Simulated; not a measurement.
{"formula": "In2CrTiF8", "space_group": "P-1", "property": "Bader charges", "method": {"name": "r²SCAN+U+rVV10 (U = 1 eV on Cr and 1.4 eV on Ti), with Bader's analysis of the density", "program": "our DFT code", "known_error": "In our tests on over 100 crystals, our DFT code's and VASP's mean charges of an element differed by 0.01 e in the median, and by about 0.3 e at most, in perchlorates, where our DFT code's match a calculation with all the electrons."}, "notes": ["A Bader charge is not an oxidation state: in a salt it's usually smaller, and in an alloy it also counts how the atoms share the space.", "Our own script averages the atoms' charges, and gives any maximum of the density on a bond between two like atoms of a non-metal or metalloid to those atoms.", "The remaining notes are on the crystal's structure and ground state.", "In our tests on five chlorides and bromides, the gap in r²SCAN with a U was up to 1.5 eV too narrow. We have tested no fluoride, whose gap may be several eV too narrow.", "r²SCAN+U+rVV10 can choose the wrong magnetic order, or give one to a crystal that really has none."], "caution": "The crystal's structure or ground state is in some doubt; see the notes after the results.", "values": {"mean_charges_e": {"In": 0.94, "Cr": 2.07, "Ti": 2.22, "F": -0.77}, "mean_basin_volumes_Å3": {"In": 24.6, "Cr": 7.5, "Ti": 8.0, "F": 13.4}}, "structure": {"cell": {"a": 5.033, "b": 7.09, "c": 5.421, "alpha": 106.63, "beta": 89.7, "gamma": 111.28}, "sites": [["In", "2i", 0.2744, 0.4983, 0.2421], ["Cr", "1d", 0.5, 0, 0], ["Ti", "1b", 0, 0, 0.5], ["F", "2i", 0.2162, 0.7213, 0.9373], ["F", "2i", -0.0047, 0.7203, 0.4334], ["F", "2i", 0.3666, 0.0867, 0.3315], ["F", "2i", 0.2366, 0.0831, 0.8422]], "relaxed_in": "r²SCAN+U+rVV10 (U = 1 eV on Cr and 1.4 eV on Ti)", "starting_structure": "a calculated one from the Alexandria database"}, "ground_state": {"method": "r²SCAN+U+rVV10", "program": "our DFT code", "energy_above_hull_meV_per_atom": 0, "magnetic_order": "antiferromagnetic"}, "notes_on_the_results": {"notes": ["The remaining notes are on the crystal's structure and ground state.", "The crystal's strongest bonds, judged by their lengths, formed layers before its relaxation, and now form a three-dimensional network."]}, "run_times": {"this_property": ["Our DFT code, r²SCAN+U+rVV10 single point with Bader charges (24 atoms, 120 k-points, spin-polarised): 49 s on 16 vCPUs (AMD EPYC)."]}}